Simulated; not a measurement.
{"material": "In₀.₀₆₂₅Ga₀.₉₃₇₅N/Al₀.₁₈₇₅Ga₀.₈₁₂₅N on GaN(0001)", "family": "junctions of wurtzite nitrides and oxides", "design": {"substrate": "GaN", "face": "0001", "first": "In0.0625Ga0.9375N", "second": "Al0.1875Ga0.8125N"}, "junction": "In₀.₀₆₂₅Ga₀.₉₃₇₅N/Al₀.₁₈₇₅Ga₀.₈₁₂₅N on GaN(0001)", "substrate": "GaN", "face": "0001", "method": "VASP. Each layer is strained to the substrate's lattice and relaxed in r²SCAN+rVV10. Its band edges are HSE06's, plus the shift that spin–orbit coupling gives the valence edge in r²SCAN. A superlattice of the two, relaxed in r²SCAN, lines them up. An alloy's conduction edge is the centre of its lowest unfolded valley.", "check_against_measurements": {"summary": "Against ten measured wurtzite junctions, all with GaN or ZnO as one side, changes in the barrier for holes were worse than predicting none. That comes from ScAlN on GaN, which missed a second-hand value (Jin et al., 2020, as quoted by Lonergan et al., 2026) by 0.79 eV. Our DFT code gives the same barrier within 0.01, and the cause is unchecked. Scandium was left out of these rules after that was seen. The other nine missed by 0.07 on average, where their measured barriers average only 0.11 and none is over 0.25, so they miss the bar too. Of four barriers for electrons, two came out at about half the measured value, and one at over twice it. Larger barriers are unchecked, and the gaps weren't scored.", "properties": {"barrier for electrons": {"bar": "missed, with only four measured junctions against the six needed, which were 0.18 eV off on barriers that average 0.33", "least_change_taken_as_resolved": "0.35 eV"}, "barrier for holes": {"bar": "missed, with an error in a change of 0.25 eV, or 0.09 without one junction with scandium, where predicting no change has 0.17 and the bar is half of that", "least_change_taken_as_resolved": "0.35 eV"}}, "failed": {"barrier for holes, counting one junction with scandium, which was then left out of the family": "an error in a change of 0.25 eV, against a bar of 0.09 and 0.17 for predicting no change"}}, "limits": "The atoms are at rest and the interfaces abrupt. Each layer is taken as coherent and uniform, whether or not it could be grown so. This method's gaps are mostly too small, by up to about 0.3 eV in cubic III–V compounds, 0.5 in cubic II–VI ones and 0.9 in ZnO, so it can close a narrow gap that is really open. On this polar face the layers' polarisation gives them fields. The barriers are the steps at the interfaces, without those. An alloy's small cell can split its top valence bands without any strain, which lifts its valence edge. The small cell also mixes the valleys, so the conduction edge can lie 0.3 eV above the cell's lowest level, and is then uncertain by about 0.1. The line-up is the mean over two cuts of the alloy's cell, of which the first is shown.", "definition": "A barrier is the step in energy that a carrier meets in passing from the first layer into the second, as the mean of the superlattice's two interfaces. For electrons it is the second layer's conduction edge less the first's, and for holes the first layer's valence edge less the second's.", "barriers_eV": {"HSE06": {"electrons": 0.385, "holes": 0.227}, "HSE06 with spin–orbit coupling": {"electrons": 0.385, "holes": 0.225}}, "alignment_as_calculated": "of type I, with both carriers in the first layer, though its smaller barrier is near enough to zero for the method's error to change the type", "fields_along_0001_in_the_superlattices_layers_MV_per_cm": [-1.4, 1.3], "first_layer": {"material": "In0.0625Ga0.9375N", "cell": "one special quasirandom structure of 32 atoms", "unstrained_a_by_Vegards_law_A": 3.204, "mean_strain_in_plane_percent": -0.69, "strain_along_growth_axis_percent": 0.42, "mean_tensile_stress_in_plane_GPa": -3.1, "mean_bond_lengths_A": {"Ga–N": 1.945, "In–N": 2.089}, "band_gap_eV": {"HSE06": 2.964, "HSE06 with spin–orbit coupling": 2.962}, "HSE06_valleys_above_conduction_edge_eV": {"Γ": [0.0], "U": [2.26, 2.26, 2.26], "K": [3.16], "M": [3.35, 3.35, 3.35]}, "r2SCAN_splitting_of_top_two_valence_bands_by_strain_and_the_cells_low_symmetry_eV": 0.008, "structure_before_relaxing": {"cell_A": [[6.364, 0.0, 0.0], [-3.182, 5.511, 0.0], [0.0, 0.0, 10.471]], "symbols": ["In", "N", "Ga", "N", "Ga", "N", "Ga", "N", "Ga", "N", "Ga", "N", "Ga", "N", "Ga", "N", "Ga", "N", "Ga", "N", "Ga", "N", "Ga", "N", "Ga", "N", "Ga", "N", "Ga", "N", "Ga", "N"], "positions_A": [[0.0, 1.837, 1.309], [0.0, 1.837, 3.272], [1.591, 0.919, 3.927], [1.591, 0.919, 0.654], [0.0, 1.837, 6.544], [0.0, 1.837, 8.508], [1.591, 0.919, 9.162], [1.591, 0.919, 5.89], [-1.591, 4.593, 1.309], [-1.591, 4.593, 3.272], [0.0, 3.674, 3.927], [0.0, 3.674, 0.654], [-1.591, 4.593, 6.544], [-1.591, 4.593, 8.508], [0.0, 3.674, 9.162], [0.0, 3.674, 5.89], [3.182, 1.837, 1.309], [3.182, 1.837, 3.272], [4.773, 0.919, 3.927], [4.773, 0.919, 0.654], [3.182, 1.837, 6.544], [3.182, 1.837, 8.508], [4.773, 0.919, 9.162], [4.773, 0.919, 5.89], [1.591, 4.593, 1.309], [1.591, 4.593, 3.272], [3.182, 3.674, 3.927], [3.182, 3.674, 0.654], [1.591, 4.593, 6.544], [1.591, 4.593, 8.508], [3.182, 3.674, 9.162], [3.182, 3.674, 5.89]]}, "structure_after_relaxing": {"cell_A": [[6.364, 0.0, 0.0], [-3.182, 5.511, 0.0], [0.0, 0.0, 10.472]], "symbols": ["In", "N", "Ga", "N", "Ga", "N", "Ga", "N", "Ga", "N", "Ga", "N", "Ga", "N", "Ga", "N", "Ga", "N", "Ga", "N", "Ga", "N", "Ga", "N", "Ga", "N", "Ga", "N", "Ga", "N", "Ga", "N"], "positions_A": [[0.0, 1.837, 1.336], [-0.0, 1.837, 3.447], [1.608, 0.909, 3.969], [1.684, 0.865, 0.591], [0.0, 1.837, 6.544], [0.0, 1.837, 8.511], [1.604, 0.911, 9.129], [1.599, 0.914, 5.917], [-1.582, 4.598, 1.297], [-1.587, 4.595, 3.269], [-0.0, 3.694, 3.969], [0.0, 3.781, 0.591], [-1.599, 4.588, 6.548], [-1.602, 4.587, 8.492], [-0.0, 3.69, 9.129], [0.0, 3.684, 5.917], [3.182, 1.827, 1.297], [3.182, 1.832, 3.269], [4.756, 0.909, 3.969], [4.68, 0.865, 0.591], [3.182, 1.846, 6.548], [3.182, 1.85, 8.492], [4.76, 0.911, 9.129], [4.765, 0.914, 5.917], [1.582, 4.598, 1.297], [1.587, 4.595, 3.269], [3.182, 3.674, 3.913], [3.182, 3.674, 0.661], [1.599, 4.588, 6.548], [1.602, 4.587, 8.492], [3.182, 3.674, 9.166], [3.182, 3.674, 5.872]]}}, "second_layer": {"material": "Al0.1875Ga0.8125N", "cell": "one special quasirandom structure of 32 atoms", "unstrained_a_by_Vegards_law_A": 3.167, "mean_strain_in_plane_percent": 0.47, "strain_along_growth_axis_percent": -0.15, "mean_tensile_stress_in_plane_GPa": 2.3, "mean_bond_lengths_A": {"Al–N": 1.901, "Ga–N": 1.951}, "band_gap_eV": {"HSE06": 3.575, "HSE06 with spin–orbit coupling": 3.572}, "HSE06_valleys_above_conduction_edge_eV": {"Γ": [0.0], "U": [1.95, 1.97, 1.95], "K": [2.77], "M": [2.78, 2.81, 2.78]}, "r2SCAN_splitting_of_top_two_valence_bands_by_strain_and_the_cells_low_symmetry_eV": 0.005, "structure_before_relaxing": {"cell_A": [[6.364, 0.0, 0.0], [-3.182, 5.511, 0.0], [0.0, 0.0, 10.255]], "symbols": ["Al", "N", "Ga", "N", "Ga", "N", "Ga", "N", "Ga", "N", "Ga", "N", "Ga", "N", "Ga", "N", "Al", "N", "Ga", "N", "Ga", "N", "Ga", "N", "Ga", "N", "Al", "N", "Ga", "N", "Ga", "N"], "positions_A": [[0.0, 1.837, 1.282], [0.0, 1.837, 3.205], [1.591, 0.919, 3.846], [1.591, 0.919, 0.641], [0.0, 1.837, 6.409], [0.0, 1.837, 8.332], [1.591, 0.919, 8.973], [1.591, 0.919, 5.768], [-1.591, 4.593, 1.282], [-1.591, 4.593, 3.205], [0.0, 3.674, 3.846], [0.0, 3.674, 0.641], [-1.591, 4.593, 6.409], [-1.591, 4.593, 8.332], [0.0, 3.674, 8.973], [0.0, 3.674, 5.768], [3.182, 1.837, 1.282], [3.182, 1.837, 3.205], [4.773, 0.919, 3.846], [4.773, 0.919, 0.641], [3.182, 1.837, 6.409], [3.182, 1.837, 8.332], [4.773, 0.919, 8.973], [4.773, 0.919, 5.768], [1.591, 4.593, 1.282], [1.591, 4.593, 3.205], [3.182, 3.674, 3.846], [3.182, 3.674, 0.641], [1.591, 4.593, 6.409], [1.591, 4.593, 8.332], [3.182, 3.674, 8.973], [3.182, 3.674, 5.768]]}, "structure_after_relaxing": {"cell_A": [[6.364, 0.0, 0.0], [-3.182, 5.511, 0.0], [0.0, 0.0, 10.269]], "symbols": ["Al", "N", "Ga", "N", "Ga", "N", "Ga", "N", "Ga", "N", "Ga", "N", "Ga", "N", "Ga", "N", "Al", "N", "Ga", "N", "Ga", "N", "Ga", "N", "Ga", "N", "Al", "N", "Ga", "N", "Ga", "N"], "positions_A": [[-0.0, 1.835, 1.272], [-0.0, 1.837, 3.161], [1.592, 0.925, 3.822], [1.594, 0.958, 0.695], [0.0, 1.835, 6.41], [-0.0, 1.834, 8.36], [1.593, 0.921, 8.998], [1.591, 0.921, 5.773], [-1.593, 4.591, 1.283], [-1.626, 4.573, 3.236], [-0.0, 3.668, 3.833], [0.0, 3.636, 0.672], [-1.598, 4.591, 6.399], [-1.593, 4.596, 8.357], [-0.0, 3.674, 8.986], [0.0, 3.672, 5.783], [3.182, 1.838, 1.283], [3.182, 1.879, 3.182], [4.772, 0.925, 3.822], [4.77, 0.958, 0.695], [3.182, 1.842, 6.401], [3.182, 1.837, 8.351], [4.771, 0.921, 8.998], [4.773, 0.921, 5.773], [1.593, 4.591, 1.283], [1.626, 4.573, 3.236], [3.182, 3.668, 3.828], [3.182, 3.633, 0.667], [1.598, 4.591, 6.399], [1.593, 4.596, 8.357], [3.182, 3.672, 8.988], [3.182, 3.671, 5.726]]}}, "superlattice_before_relaxing": {"cell_A": [[6.364, 0.0, 0.0], [-3.182, 5.511, 0.0], [0.0, 0.0, 31.111]], "symbols": ["In", "N", "Ga", "N", "Ga", "N", "Ga", "N", "Ga", "N", "Ga", "N", "Ga", "N", "Ga", "N", "Ga", "N", "Ga", "N", "Ga", "N", "Ga", "N", "Ga", "N", "Ga", "N", "Ga", "N", "Ga", "N", "In", "N", "Ga", "N", "Ga", "N", "Ga", "N", "Ga", "N", "Ga", "N", "Ga", "N", "Ga", "N", "Al", "N", "Ga", "N", "Ga", "N", "Ga", "N", "Ga", "N", "Ga", "N", "Ga", "N", "Ga", "N", "Al", "N", "Ga", "N", "Ga", "N", "Ga", "N", "Ga", "N", "Al", "N", "Ga", "N", "Ga", "N", "Al", "N", "Ga", "N", "Ga", "N", "Ga", "N", "Al", "N", "Ga", "N", "Ga", "N", "Al", "N"], "positions_A": [[0.0, 1.837, 1.336], [0.0, 1.837, 3.447], [1.608, 0.909, 3.969], [1.684, 0.865, 0.591], [0.0, 1.837, 6.544], [0.0, 1.837, 8.511], [1.604, 0.911, 9.129], [1.599, 0.914, 5.917], [-1.582, 4.598, 1.297], [-1.587, 4.595, 3.269], [-0.0, 3.694, 3.969], [0.0, 3.781, 0.591], [-1.599, 4.588, 6.548], [-1.602, 4.587, 8.492], [-0.0, 3.69, 9.129], [0.0, 3.684, 5.917], [3.182, 1.827, 1.297], [3.182, 1.832, 3.269], [4.756, 0.909, 3.969], [4.68, 0.865, 0.591], [3.182, 1.846, 6.548], [3.182, 1.85, 8.492], [4.76, 0.911, 9.129], [4.765, 0.914, 5.917], [1.582, 4.598, 1.297], [1.587, 4.595, 3.269], [3.182, 3.674, 3.913], [3.182, 3.674, 0.661], [1.599, 4.588, 6.548], [1.602, 4.587, 8.492], [3.182, 3.674, 9.166], [3.182, 3.674, 5.872], [0.0, 1.837, 11.808], [0.0, 1.837, 13.919], [1.608, 0.909, 14.441], [1.684, 0.865, 11.063], [-1.582, 4.598, 11.77], [-1.587, 4.595, 13.741], [-0.0, 3.694, 14.441], [0.0, 3.781, 11.063], [3.182, 1.827, 11.77], [3.182, 1.832, 13.741], [4.756, 0.909, 14.441], [4.68, 0.865, 11.063], [1.582, 4.598, 11.77], [1.587, 4.595, 13.741], [3.182, 3.674, 14.385], [3.182, 3.674, 11.133], [-0.0, 1.835, 16.98], [-0.0, 1.837, 18.869], [1.592, 0.925, 19.53], [1.594, 0.958, 16.403], [0.0, 1.835, 22.119], [-0.0, 1.834, 24.069], [1.593, 0.921, 24.706], [1.591, 0.921, 21.481], [-1.593, 4.591, 16.992], [-1.626, 4.573, 18.944], [-0.0, 3.668, 19.541], [0.0, 3.636, 16.38], [-1.598, 4.591, 22.107], [-1.593, 4.596, 24.065], [-0.0, 3.674, 24.694], [-0.0, 3.672, 21.492], [3.182, 1.838, 16.991], [3.182, 1.879, 18.89], [4.772, 0.925, 19.53], [4.77, 0.958, 16.403], [3.182, 1.842, 22.109], [3.182, 1.837, 24.059], [4.771, 0.921, 24.706], [4.773, 0.921, 21.482], [1.593, 4.591, 16.992], [1.626, 4.573, 18.944], [3.182, 3.668, 19.536], [3.182, 3.633, 16.376], [1.598, 4.591, 22.107], [1.593, 4.596, 24.065], [3.182, 3.672, 24.696], [3.182, 3.671, 21.435], [-0.0, 1.835, 27.248], [-0.0, 1.837, 29.138], [1.592, 0.925, 29.799], [1.594, 0.958, 26.671], [-1.593, 4.591, 27.26], [-1.626, 4.573, 29.213], [-0.0, 3.668, 29.81], [0.0, 3.636, 26.649], [3.182, 1.838, 27.26], [3.182, 1.879, 29.158], [4.772, 0.925, 29.799], [4.77, 0.958, 26.671], [1.593, 4.591, 27.26], [1.626, 4.573, 29.213], [3.182, 3.668, 29.805], [3.182, 3.633, 26.644]]}, "superlattice_after_relaxing": {"cell_A": [[6.364, 0.0, 0.0], [-3.182, 5.511, 0.0], [0.0, 0.0, 31.111]], "symbols": ["In", "N", "Ga", "N", "Ga", "N", "Ga", "N", "Ga", "N", "Ga", "N", "Ga", "N", "Ga", "N", "Ga", "N", "Ga", "N", "Ga", "N", "Ga", "N", "Ga", "N", "Ga", "N", "Ga", "N", "Ga", "N", "In", "N", "Ga", "N", "Ga", "N", "Ga", "N", "Ga", "N", "Ga", "N", "Ga", "N", "Ga", "N", "Al", "N", "Ga", "N", "Ga", "N", "Ga", "N", "Ga", "N", "Ga", "N", "Ga", "N", "Ga", "N", "Al", "N", "Ga", "N", "Ga", "N", "Ga", "N", "Ga", "N", "Al", "N", "Ga", "N", "Ga", "N", "Al", "N", "Ga", "N", "Ga", "N", "Ga", "N", "Al", "N", "Ga", "N", "Ga", "N", "Al", "N"], "positions_A": [[-0.0, 1.836, 1.349], [-0.0, 1.838, 3.46], [1.609, 0.909, 3.973], [1.685, 0.869, 0.608], [-0.0, 1.838, 6.544], [-0.0, 1.838, 8.516], [1.604, 0.911, 9.131], [1.6, 0.914, 5.924], [-1.59, 4.596, 1.297], [-1.59, 4.595, 3.274], [-0.0, 3.696, 3.97], [-0.0, 3.78, 0.617], [-1.598, 4.589, 6.553], [-1.601, 4.587, 8.5], [-0.0, 3.69, 9.134], [-0.0, 3.686, 5.921], [3.182, 1.836, 1.303], [3.182, 1.836, 3.277], [4.755, 0.909, 3.973], [4.679, 0.869, 0.608], [3.182, 1.847, 6.553], [3.182, 1.85, 8.5], [4.76, 0.911, 9.131], [4.764, 0.914, 5.924], [1.59, 4.596, 1.297], [1.59, 4.595, 3.274], [3.182, 3.676, 3.924], [3.182, 3.672, 0.621], [1.598, 4.589, 6.553], [1.601, 4.587, 8.5], [3.182, 3.675, 9.171], [3.182, 3.675, 5.884], [-0.0, 1.836, 11.81], [-0.0, 1.835, 13.924], [1.611, 0.912, 14.448], [1.684, 0.865, 11.068], [-1.582, 4.6, 11.775], [-1.588, 4.598, 13.751], [-0.0, 3.694, 14.439], [-0.0, 3.782, 11.072], [3.182, 1.826, 11.771], [3.182, 1.831, 13.742], [4.753, 0.912, 14.448], [4.68, 0.865, 11.068], [1.582, 4.6, 11.775], [1.588, 4.598, 13.751], [3.182, 3.671, 14.388], [3.182, 3.675, 11.142], [0.0, 1.835, 16.962], [0.0, 1.837, 18.854], [1.59, 0.926, 19.522], [1.603, 0.952, 16.406], [0.0, 1.833, 22.114], [0.0, 1.833, 24.062], [1.592, 0.92, 24.704], [1.59, 0.92, 21.471], [-1.598, 4.588, 16.995], [-1.629, 4.57, 18.942], [0.0, 3.665, 19.534], [-0.0, 3.647, 16.386], [-1.597, 4.591, 22.101], [-1.592, 4.595, 24.057], [0.0, 3.672, 24.692], [0.0, 3.67, 21.482], [3.182, 1.84, 16.991], [3.182, 1.883, 18.885], [4.774, 0.926, 19.522], [4.761, 0.952, 16.406], [3.182, 1.839, 22.103], [3.182, 1.833, 24.052], [4.772, 0.92, 24.704], [4.774, 0.92, 21.471], [1.598, 4.588, 16.995], [1.629, 4.57, 18.942], [3.182, 3.667, 19.54], [3.182, 3.63, 16.347], [1.597, 4.591, 22.101], [1.592, 4.595, 24.057], [3.182, 3.67, 24.686], [3.182, 3.67, 21.432], [0.0, 1.835, 27.255], [-0.0, 1.838, 29.151], [1.607, 0.918, 29.786], [1.592, 0.958, 26.668], [-1.598, 4.588, 27.254], [-1.634, 4.569, 29.2], [-0.0, 3.687, 29.797], [-0.0, 3.634, 26.646], [3.182, 1.841, 27.25], [3.182, 1.889, 29.142], [4.757, 0.918, 29.786], [4.772, 0.958, 26.668], [1.598, 4.588, 27.254], [1.634, 4.569, 29.2], [3.182, 3.667, 29.817], [3.182, 3.631, 26.628]]}, "run_times": ["r²SCAN+rVV10 relaxation of a strained layer in VASP, 2 runs (32 atoms): 2,095 to 2,400 s each on 16 vCPUs (Intel Xeon).", "r²SCAN and HSE06 levels of a strained layer in VASP, 2 runs (32 atoms): 1,889 to 2,507 s each on 16 vCPUs (AMD EPYC, Intel Xeon).", "r²SCAN levels of a strained layer, without and with spin–orbit coupling, in VASP, 2 runs (32 atoms): 968 to 1,528 s each on 16 vCPUs (Intel Xeon).", "r²SCAN relaxation of the superlattice in VASP, 2 runs (96 atoms): 1,019 to 1,511 s each on 60 vCPUs (Intel Xeon)."]}